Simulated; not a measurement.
{"material": "amorphous SiO₂/largely crystalline HfO₂ with an oxide layer of 75% Sr and 25% Lu", "family": "dipole layers between amorphous silica and largely crystalline hafnia", "design": {"dopant": "Sr", "codopant": "Lu", "share": 25}, "added_cations_1e14_per_cm2": {"Lu": 1.81, "Sr": 5.44}, "method": "Learned potentials made this structure. NEP89 quenched the two films, and PET-MAD relaxed them, and then, with every mass set to 25 u, melted the middle of the stack at 5000 K, held it at 3200 K for 4.5 ps, cooled it to 1400 K in 9 ps and then to 100 K, and relaxed it. r²SCAN at 500 eV (PAW, Γ point, dipole correction) then relaxed it for up to 12 steps, towards 0.12 eV/Å. Atoms tagged 0 stayed where the potentials put them, and those tagged 2 moved as one body. The undoped stacks' and crystalline oxides' values were calculated beforehand in the DFT code, with the same PAW files. A threshold shift is the vacuum step of a blank, which is the same stack with a layer of HfO₂, less this stack's.", "check_against_measurements": "This method missed its check: for six elements, differences between mean shifts were 0.32 V off, where 0.25 was allowed and predicting no change gives 0.44. That supports a large change's direction, and not its size. The other quantities are unchecked. No measured shift was compared for Lu. Measured with Sr alone, in other stacks: the most negative of five caps of unknown dose (Kirsch et al., Applied Physics Letters, 2008), whose shifts were 0.25 to 0.6 V in size (Sivasubramani et al., VLSI Symposium 2007).", "limits": "There is no silicon channel, gate metal or fixed charge, and the layer was put at the interface by hand. The potentials have no explicit long-range electrostatics. PET-MAD's energies favour large dipoles more than r²SCAN's do, so it probably exaggerates differences between layers. The slab's free faces can set its gap. The melt's height is fixed by an assumed volume for each oxide, which the added thickness mostly repeats.", "note": "This is one small glass. Its step scatters from glass to glass by 0.6 to 1.2 V, depending on the layer, so only the mean of many is a prediction. A state's shares are as the DFT code divides it among the atoms, and another division would give other shares.", "zero_of_the_shifts": "The blank only adds HfO₂ to HfO₂, which should shift nothing, yet its vacuum step lies 0.26 ± 0.05 V from that of the stack with no layer, for an unknown cause. So the zero of these shifts is unsure by about that much, and those from the blank were mostly more negative than the measured ones.", "threshold_shift_of_all_cells_V": {"mean": -1.041, "standard_error": 0.085, "cells": 128, "mean_from_the_stack_with_no_layer": -0.776}, "r2SCAN": {"vacuum_step_hafnia_less_silica_eV": 1.093, "slab_gap_eV": 3.168, "highest_filled_state_shares": {"O": 0.92, "Si": 0.0, "Hf": 0.05, "Sr": 0.0, "Lu": 0.02}, "lowest_empty_state_shares": {"O": 0.68, "Si": 0.21, "Hf": 0.0, "Sr": 0.11, "Lu": 0.0}, "threshold_shift_V": -2.481, "largest_force_left_eV_per_angstrom": 0.185, "dopants": {"Lu": {"effective_coordination_number": 5.83, "oxygen_bond_angstrom": 2.205, "share_of_its_oxygens_on_Si": 0.0, "share_of_its_oxygens_on_Hf": 1.0}, "Sr": {"effective_coordination_number": 4.96, "oxygen_bond_angstrom": 2.505, "share_of_its_oxygens_on_Si": 0.62, "share_of_its_oxygens_on_Hf": 0.54}}, "Si_O_Si_bridges": 44, "oxygens_on_one_Si": 9, "O_O_bonds": 0}, "structure_from_the_learned_potentials": {"cell_angstrom": [10.5, 10.5, 29.0], "elements": "O O O Si O O Si Si O O O O O O Si O O Si Si O O O Si O O Si Si Si Si O O O Si Si O O O O O O O O O Si O Si O O O O O O Si Si Si O Si O Si O Si O O Si O Si Si O O O O O O O Hf O O O Hf O O O Hf O O O O Hf Hf Hf O Hf Hf Hf O Hf Hf O Hf O Hf Hf O O O Hf Hf O O O O O Hf O O O Hf O O O Hf Hf O Hf O Hf Hf O O O O O O O O O Hf O O O O O O O O O O Sr O Sr O Sr O Lu O Lu Sr O O Sr Sr", "tags": "00101011101100111000011000001111010101111000110011001100011111110000110021212221121112122211212111211121221221111212221222212111111222112222121211111111111111111", "positions_angstrom": [[1.993, 1.491, 8.824], [4.124, 2.274, 7.428], [2.491, 0.07, 14.9], [9.264, 4.665, 5.903], [8.825, 8.762, 9.912], [5.684, 2.677, 5.396], [4.59, 9.679, 9.449], [3.643, 3.633, 11.245], [8.201, 0.718, 10.361], [8.797, 4.752, 7.458], [6.087, 8.885, 12.143], [0.75, 5.724, 9.626], [2.145, 7.383, 7.888], [10.11, 0.345, 8.58], [6.448, 4.897, 10.904], [6.324, 7.917, 15.872], [3.651, 3.403, 9.63], [0.971, 0.713, 7.817], [4.201, 2.12, 5.822], [4.209, 0.537, 5.46], [8.827, 8.846, 5.913], [3.143, 2.452, 12.133], [8.755, 10.192, 9.225], [0.707, 1.694, 6.534], [6.186, 9.282, 5.892], [2.077, 8.446, 6.655], [9.853, 7.606, 6.223], [4.667, 9.713, 6.28], [5.533, 10.427, 12.062], [5.313, 6.846, 13.437], [7.934, 4.692, 11.563], [6.758, 4.756, 9.236], [0.854, 7.152, 8.852], [9.113, 3.617, 11.176], [7.365, 2.613, 7.527], [5.261, 4.007, 11.476], [4.688, 10.034, 7.869], [3.041, 9.655, 9.914], [3.591, 7.759, 11.618], [1.084, 8.126, 10.126], [4.338, 10.423, 13.155], [10.065, 7.369, 7.849], [2.804, 2.816, 5.249], [7.881, 3.848, 8.444], [5.208, 0.295, 10.52], [8.274, 0.891, 11.976], [1.689, 9.894, 7.26], [1.978, 3.761, 7.526], [0.674, 6.329, 12.349], [6.104, 6.458, 11.067], [3.549, 8.567, 5.98], [7.71, 10.076, 7.916], [4.038, 10.069, 14.733], [1.108, 5.324, 11.231], [2.926, 2.761, 8.394], [8.186, 3.61, 5.23], [1.425, 3.113, 6.14], [5.335, 8.302, 9.625], [5.141, 7.174, 15.016], [1.563, 9.444, 12.214], [5.179, 7.527, 11.934], [8.879, 2.399, 12.226], [6.751, 0.866, 12.606], [2.346, 8.722, 11.044], [9.304, 6.249, 5.486], [7.235, 2.443, 5.904], [7.643, 9.903, 6.306], [7.726, 0.898, 5.614], [8.844, 3.271, 9.611], [0.165, 3.95, 11.405], [0.268, 4.088, 5.57], [0.856, 7.983, 5.671], [8.283, 4.916, 23.717], [9.42, 1.353, 20.148], [1.739, 3.163, 23.341], [9.378, 2.91, 18.046], [8.281, 1.416, 23.713], [0.267, 10.164, 21.956], [9.654, 8.413, 22.243], [4.27, 1.429, 20.115], [7.04, 10.081, 17.524], [0.265, 3.165, 21.954], [5.589, 8.421, 17.926], [1.307, 6.408, 18.546], [9.315, 4.836, 20.072], [2.99, 10.171, 21.758], [4.231, 8.473, 20.146], [1.74, 10.164, 23.344], [1.74, 6.662, 23.337], [6.99, 6.663, 23.345], [1.76, 1.396, 20.08], [3.191, 3.085, 19.553], [4.406, 8.416, 22.24], [3.05, 10.27, 19.615], [3.034, 8.416, 23.71], [8.088, 10.131, 19.425], [5.876, 4.616, 17.157], [9.83, 10.164, 18.2], [6.986, 3.163, 23.342], [4.415, 10.163, 18.127], [8.105, 3.041, 19.664], [0.379, 1.546, 18.706], [0.591, 1.415, 23.77], [6.846, 8.535, 19.536], [3.034, 4.913, 23.708], [9.653, 1.414, 22.242], [0.968, 10.253, 16.127], [5.842, 8.417, 23.77], [5.516, 3.163, 21.952], [3.958, 8.403, 15.01], [4.468, 3.06, 17.922], [1.722, 8.672, 19.657], [5.664, 1.243, 17.557], [2.992, 6.665, 21.754], [4.634, 5.806, 15.764], [5.518, 6.665, 21.955], [4.401, 1.413, 22.242], [0.593, 4.916, 23.767], [1.822, 0.419, 17.76], [8.241, 10.164, 21.759], [6.989, 10.164, 23.342], [9.652, 4.914, 22.242], [8.284, 8.414, 23.715], [8.734, 6.546, 15.968], [0.593, 8.411, 23.768], [3.024, 6.91, 19.564], [0.128, 8.22, 18.569], [6.942, 1.409, 19.265], [10.1, 0.957, 15.519], [9.353, 8.424, 20.109], [6.642, 2.691, 16.573], [8.24, 6.664, 21.759], [0.268, 6.663, 21.948], [5.842, 4.914, 23.767], [6.168, 6.475, 18.083], [3.799, 4.989, 19.994], [4.405, 4.914, 22.238], [5.84, 1.413, 23.768], [2.987, 3.159, 21.755], [3.032, 1.415, 23.718], [6.867, 4.367, 18.977], [8.238, 3.167, 21.758], [1.484, 3.361, 18.46], [5.52, 10.165, 21.949], [2.682, 4.946, 11.377], [9.174, 10.434, 12.848], [5.156, 0.303, 15.637], [2.212, 6.551, 16.044], [0.634, 8.347, 16.55], [8.781, 3.073, 15.57], [8.916, 7.849, 14.579], [9.817, 8.198, 12.226], [9.108, 6.834, 17.968], [7.694, 6.512, 19.621], [3.738, 7.432, 17.805], [10.446, 4.838, 18.219], [7.712, 9.89, 14.997], [10.23, 5.209, 16.063], [7.387, 5.118, 15.865], [7.237, 7.375, 8.876], [1.348, 1.18, 12.797]]}, "structure_after_r2SCAN": {"cell_angstrom": [10.5, 10.5, 29.0], "elements": "O O O Si O O Si Si O O O O O O Si O O Si Si O O O Si O O Si Si Si Si O O O Si Si O O O O O O O O O Si O Si O O O O O O Si Si Si O Si O Si O Si O O Si O Si Si O O O O O O O Hf O O O Hf O O O Hf O O O O Hf Hf Hf O Hf Hf Hf O Hf Hf O Hf O Hf Hf O O O Hf Hf O O O O O Hf O O O Hf O O O Hf Hf O Hf O Hf Hf O O O O O O O O O Hf O O O O O O O O O O Sr O Sr O Sr O Lu O Lu Sr O O Sr Sr", "tags": "00101011101100111000011000001111010101111000110011001100011111110000110021212221121112122211212111211121221221111212221222212111111222112222121211111111111111111", "positions_angstrom": [[1.993, 1.491, 8.824], [4.124, 2.274, 7.428], [2.249, 0.231, 14.581], [9.264, 4.665, 5.903], [8.737, 8.788, 9.88], [5.684, 2.677, 5.396], [4.473, 9.823, 9.449], [3.644, 3.735, 11.223], [8.141, 0.812, 10.262], [8.797, 4.752, 7.458], [5.981, 9.1, 12.04], [0.735, 5.768, 9.675], [2.145, 7.383, 7.888], [10.11, 0.345, 8.58], [6.434, 5.013, 10.843], [5.998, 7.974, 15.503], [3.633, 3.453, 9.609], [0.971, 0.713, 7.817], [4.201, 2.12, 5.822], [4.209, 0.537, 5.46], [8.827, 8.846, 5.913], [3.105, 2.587, 12.118], [8.738, 10.226, 9.219], [0.707, 1.694, 6.534], [6.186, 9.282, 5.892], [2.077, 8.446, 6.655], [9.853, 7.606, 6.223], [4.667, 9.713, 6.28], [5.412, 10.63, 11.917], [5.182, 6.96, 13.06], [7.927, 4.832, 11.508], [6.752, 4.772, 9.182], [0.854, 7.152, 8.852], [9.1, 3.739, 11.168], [7.365, 2.613, 7.527], [5.262, 4.115, 11.423], [4.688, 10.034, 7.869], [2.928, 9.811, 9.856], [3.427, 7.889, 11.494], [1.006, 8.218, 10.041], [4.084, 10.603, 12.801], [10.065, 7.369, 7.849], [2.804, 2.816, 5.249], [7.881, 3.848, 8.444], [5.162, 0.498, 10.348], [8.166, 0.997, 11.881], [1.689, 9.894, 7.26], [1.978, 3.761, 7.526], [0.781, 6.476, 12.414], [6.102, 6.576, 10.85], [3.549, 8.567, 5.98], [7.71, 10.076, 7.916], [3.767, 10.197, 14.372], [1.129, 5.435, 11.29], [2.926, 2.761, 8.394], [8.186, 3.61, 5.23], [1.425, 3.113, 6.14], [5.173, 8.416, 9.797], [4.82, 7.277, 14.604], [1.367, 9.624, 12.087], [5.085, 7.746, 11.59], [8.809, 2.49, 12.156], [6.626, 1.077, 12.461], [2.213, 8.874, 10.988], [9.304, 6.249, 5.486], [7.235, 2.443, 5.904], [7.643, 9.903, 6.306], [7.726, 0.898, 5.614], [8.885, 3.348, 9.606], [0.134, 4.092, 11.486], [0.268, 4.088, 5.57], [0.856, 7.983, 5.671], [7.858, 5.076, 23.155], [9.018, 1.496, 19.586], [1.314, 3.324, 22.779], [8.943, 3.055, 17.502], [7.855, 1.577, 23.151], [-0.158, 10.325, 21.394], [9.228, 8.574, 21.68], [3.854, 1.586, 19.508], [6.617, 10.195, 17.123], [-0.16, 3.326, 21.392], [5.127, 8.557, 17.556], [0.863, 6.55, 17.974], [8.898, 4.981, 19.51], [2.565, 10.332, 21.196], [3.824, 8.61, 19.549], [1.314, 10.325, 22.782], [1.314, 6.823, 22.775], [6.565, 6.824, 22.783], [1.318, 1.58, 19.556], [2.724, 3.24, 19.013], [3.98, 8.576, 21.678], [2.594, 10.42, 19.068], [2.608, 8.576, 23.148], [7.696, 10.241, 18.92], [5.392, 4.724, 16.703], [9.443, 10.31, 17.592], [6.561, 3.324, 22.78], [3.963, 10.296, 17.583], [7.69, 3.18, 19.12], [-0.044, 1.712, 18.154], [0.165, 1.575, 23.208], [6.447, 8.651, 19.1], [2.608, 5.074, 23.146], [9.228, 1.575, 21.68], [0.634, 10.421, 15.688], [5.417, 8.578, 23.208], [5.09, 3.323, 21.39], [3.684, 8.536, 14.528], [4.005, 3.218, 17.381], [1.293, 8.807, 19.106], [5.233, 1.406, 17.216], [2.567, 6.826, 21.192], [4.194, 5.93, 15.278], [5.093, 6.826, 21.393], [3.976, 1.574, 21.68], [0.167, 5.077, 23.205], [1.459, 0.552, 17.316], [7.816, 10.325, 21.197], [6.563, 10.325, 22.78], [9.226, 5.075, 21.68], [7.858, 8.575, 23.153], [8.18, 6.632, 15.493], [0.167, 8.572, 23.206], [2.578, 7.049, 18.98], [-0.285, 8.346, 18.0], [6.527, 1.531, 18.844], [9.964, 1.311, 15.088], [8.975, 8.605, 19.551], [6.242, 2.785, 16.19], [7.815, 6.825, 21.197], [-0.157, 6.824, 21.386], [5.416, 5.074, 23.205], [5.633, 6.579, 17.656], [3.341, 5.136, 19.429], [3.979, 5.074, 21.676], [5.414, 1.574, 23.206], [2.561, 3.32, 21.193], [2.607, 1.576, 23.156], [6.413, 4.488, 18.495], [7.812, 3.328, 21.196], [1.057, 3.513, 17.886], [5.094, 10.326, 21.387], [2.7, 5.059, 11.332], [9.015, 10.486, 12.712], [4.915, 0.412, 15.223], [1.763, 6.714, 15.338], [0.243, 8.507, 15.98], [8.336, 3.191, 15.083], [8.457, 7.923, 14.124], [9.717, 8.263, 12.146], [8.647, 6.987, 17.442], [7.246, 6.607, 19.098], [3.263, 7.59, 17.231], [10.012, 4.978, 17.648], [7.332, 9.973, 14.756], [9.707, 5.331, 15.518], [6.872, 5.184, 15.365], [7.117, 7.491, 8.813], [1.165, 1.421, 12.663]]}, "run_times": ["melt and quench of 2 cells with the learned potential PET-MAD, 64 runs (161 atoms): 2,335 to 5,266 s each on 4 vCPUs (AMD EPYC, Intel Xeon).", "r²SCAN relaxation, 128 runs (161 atoms): 110 to 1,275 s each on 16 vCPUs (AMD EPYC, Intel Xeon).", "HSE06 single point, 4 runs (161 atoms): 382 to 676 s each on 16 vCPUs (AMD EPYC)."]}